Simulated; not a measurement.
{"material": "amorphous SiO₂/largely crystalline HfO₂ with an oxide layer of 75% Ge and 25% Nb", "family": "dipole layers between amorphous silica and largely crystalline hafnia", "design": {"dopant": "Nb", "codopant": "Ge", "share": 75}, "added_cations_1e14_per_cm2": {"Ge": 5.44, "Nb": 1.81}, "method": "Learned potentials made this structure. NEP89 quenched the two films, and PET-MAD relaxed them, and then, with every mass set to 25 u, melted the middle of the stack at 5000 K, held it at 3200 K for 4.5 ps, cooled it to 1400 K in 9 ps and then to 100 K, and relaxed it. r²SCAN at 500 eV (PAW, Γ point, dipole correction) then relaxed it for up to 12 steps, towards 0.12 eV/Å. Atoms tagged 0 stayed where the potentials put them, and those tagged 2 moved as one body. The undoped stacks' and crystalline oxides' values were calculated beforehand in the DFT code, with the same PAW files. A threshold shift is the vacuum step of a blank, which is the same stack with a layer of HfO₂, less this stack's.", "check_against_measurements": "This method missed its check: for six elements, differences between mean shifts were 0.32 V off, where 0.25 was allowed and predicting no change gives 0.44. That supports a large change's direction, and not its size. The other quantities are unchecked. No measured shift was compared for Ge. No measured shift was compared for Nb.", "limits": "There is no silicon channel, gate metal or fixed charge, and the layer was put at the interface by hand. The potentials have no explicit long-range electrostatics. PET-MAD's energies favour large dipoles more than r²SCAN's do, so it probably exaggerates differences between layers. The slab's free faces can set its gap. The melt's height is fixed by an assumed volume for each oxide, which the added thickness mostly repeats.", "note": "This is one small glass. Its step scatters from glass to glass by 0.6 to 1.2 V, depending on the layer, so only the mean of many is a prediction. A state's shares are as the DFT code divides it among the atoms, and another division would give other shares.", "zero_of_the_shifts": "The blank only adds HfO₂ to HfO₂, which should shift nothing, yet its vacuum step lies 0.26 ± 0.05 V from that of the stack with no layer, for an unknown cause. So the zero of these shifts is unsure by about that much, and those from the blank were mostly more negative than the measured ones. This layer's mean shift is negative from the blank and positive from the stack with no layer, so the calculation doesn't show which way it moves a threshold.", "threshold_shift_of_all_cells_V": {"mean": -0.084, "standard_error": 0.078, "cells": 128, "mean_from_the_stack_with_no_layer": 0.18}, "r2SCAN": {"vacuum_step_hafnia_less_silica_eV": -2.017, "slab_gap_eV": 3.457, "highest_filled_state_shares": {"Si": 0.01, "O": 0.95, "Hf": 0.01, "Ge": 0.0, "Nb": 0.02}, "lowest_empty_state_shares": {"Si": 0.0, "O": 0.33, "Hf": 0.05, "Ge": 0.05, "Nb": 0.57}, "threshold_shift_V": 0.612, "largest_force_left_eV_per_angstrom": 0.067, "dopants": {"Ge": {"effective_coordination_number": 4.04, "oxygen_bond_angstrom": 1.766, "share_of_its_oxygens_on_Si": 0.05, "share_of_its_oxygens_on_Hf": 0.73}, "Nb": {"effective_coordination_number": 4.43, "oxygen_bond_angstrom": 1.907, "share_of_its_oxygens_on_Si": 0.1, "share_of_its_oxygens_on_Hf": 0.4}}, "Si_O_Si_bridges": 46, "oxygens_on_one_Si": 4, "O_O_bonds": 0}, "structure_from_the_learned_potentials": {"cell_angstrom": [10.5, 10.5, 29.0], "elements": "Si O Si O O Si Si O Si O O O O Si O Si O O O O Si O Si O O Si Si Si O O O O Si O O Si O O O Si O O O Si O Si O O O O O O O Si Si O O O O O O O Si Si Si O Si O O Si O O O Hf O O O Hf Hf O Hf O O O O O O O O O O Hf O O O Hf O O O Hf O O O O O Hf O O O Hf O Hf O Hf Hf O Hf O O O O O Hf Hf O Hf Hf O O O Hf O Hf Hf O O Hf O O O Hf O Hf Hf Ge O O O Ge Ge O Ge Ge O O O O O Nb O Nb O O O O O O O Ge", "tags": "0000110001101111111110100001111010101101010011010100110011100000000011001221112122121221222111111121221122212212212212111222111122122112212221111111111111111111111111111", "positions_angstrom": [[4.75, 7.036, 8.542], [2.42, 5.132, 5.796], [0.911, 1.338, 6.061], [9.968, 1.146, 5.292], [8.287, 1.079, 12.112], [7.279, 5.605, 9.263], [4.015, 5.354, 6.173], [6.361, 6.863, 8.752], [9.177, 10.267, 5.725], [10.308, 8.159, 9.814], [5.684, 0.944, 12.111], [8.077, 5.046, 7.894], [1.865, 3.883, 12.397], [3.355, 0.722, 10.335], [6.111, 4.678, 9.958], [0.285, 8.248, 11.381], [3.014, 4.473, 10.147], [8.123, 5.819, 13.467], [4.364, 0.844, 9.078], [2.256, 8.696, 9.099], [1.669, 4.675, 9.282], [4.184, 5.686, 7.782], [3.04, 8.409, 10.489], [8.884, 2.545, 8.006], [4.571, 6.675, 5.385], [6.017, 2.934, 6.148], [1.333, 4.062, 6.389], [6.942, 1.679, 11.438], [1.874, 7.843, 11.488], [5.955, 4.403, 15.604], [1.742, 0.639, 10.075], [9.097, 10.41, 7.365], [0.44, 3.544, 11.698], [2.568, 8.235, 5.404], [3.424, 2.045, 11.234], [8.727, 3.839, 7.033], [0.143, 9.816, 11.82], [6.854, 1.374, 9.81], [7.56, 3.459, 5.944], [8.976, 5.848, 12.083], [10.188, 4.301, 6.396], [6.931, 3.292, 11.862], [1.618, 2.688, 5.555], [0.97, 7.788, 8.757], [1.299, 6.212, 8.959], [0.35, 0.654, 10.894], [4.386, 8.223, 7.481], [0.251, 1.948, 11.857], [6.209, 0.022, 7.4], [9.696, 0.719, 9.775], [0.701, 8.116, 7.222], [10.209, 9.089, 5.204], [0.484, 3.937, 10.114], [3.189, 3.601, 11.513], [6.171, 10.5, 5.77], [0.667, 1.459, 7.66], [8.287, 5.878, 10.57], [4.504, 4.11, 12.236], [4.156, 7.317, 10.04], [5.818, 1.536, 5.309], [7.659, 10.104, 5.194], [1.819, 3.884, 7.911], [4.148, 8.184, 5.859], [5.887, 1.155, 8.51], [1.2, 8.951, 5.918], [4.926, 4.071, 5.756], [9.696, 1.158, 8.25], [5.078, 9.391, 5.269], [9.793, 4.464, 12.303], [5.909, 4.541, 11.574], [1.77, 10.483, 5.93], [5.759, 2.565, 7.719], [4.034, 2.047, 19.61], [4.351, 2.449, 23.381], [0.35, 9.452, 21.793], [4.451, 4.962, 18.331], [3.633, 2.143, 16.868], [5.803, 9.238, 19.615], [7.016, 7.699, 22.278], [8.952, 0.937, 16.675], [4.353, 5.948, 23.38], [3.207, 0.7, 23.803], [5.992, 7.671, 17.807], [5.65, 7.697, 23.751], [3.467, 6.907, 13.689], [0.352, 5.951, 21.793], [5.601, 9.451, 21.794], [5.963, 6.069, 12.212], [0.398, 4.199, 23.748], [8.126, 2.449, 21.99], [8.129, 5.949, 21.988], [0.314, 2.356, 19.68], [6.976, 7.56, 20.115], [0.997, 1.861, 17.711], [9.548, 0.631, 19.612], [5.658, 5.92, 19.527], [6.921, 1.183, 14.518], [1.611, 0.836, 20.121], [8.457, 4.199, 23.801], [2.97, 8.024, 18.496], [5.598, 2.45, 21.794], [3.209, 7.7, 23.802], [6.413, 4.082, 20.211], [1.843, 6.474, 18.103], [0.347, 2.448, 21.79], [9.602, 2.448, 23.377], [3.206, 4.2, 23.806], [3.624, 7.781, 16.416], [5.648, 4.198, 23.75], [9.605, 9.448, 23.381], [6.574, 0.782, 20.153], [9.602, 5.948, 23.378], [0.4, 0.7, 23.75], [7.553, 5.559, 15.307], [1.766, 4.199, 22.277], [2.879, 9.45, 21.991], [3.022, 0.975, 18.304], [5.601, 5.948, 21.793], [9.652, 5.696, 18.375], [9.666, 7.738, 19.835], [1.186, 4.164, 20.043], [8.459, 0.701, 23.805], [4.353, 9.449, 23.38], [7.016, 0.699, 22.279], [1.806, 9.64, 18.29], [0.252, 9.454, 19.595], [0.628, 6.116, 19.608], [7.478, 9.56, 18.468], [2.876, 2.45, 21.992], [2.88, 5.948, 21.991], [4.346, 3.974, 16.626], [5.649, 0.701, 23.752], [1.765, 0.698, 22.276], [8.28, 7.569, 18.298], [2.938, 5.052, 15.736], [8.127, 9.45, 21.997], [1.767, 7.699, 22.276], [4.318, 9.886, 18.453], [8.458, 7.696, 23.804], [0.4, 7.7, 23.749], [7.015, 4.199, 22.276], [8.549, 7.219, 16.213], [8.736, 0.853, 14.014], [7.949, 1.031, 18.36], [5.702, 2.445, 19.829], [3.819, 0.648, 14.234], [6.439, 2.369, 18.176], [0.782, 10.109, 15.89], [2.697, 6.679, 15.256], [0.155, 1.233, 16.272], [8.994, 2.994, 18.877], [8.544, 4.401, 17.936], [5.177, 7.142, 13.339], [9.906, 7.191, 12.211], [1.056, 7.34, 15.224], [5.931, 6.98, 15.001], [10.317, 1.929, 14.723], [5.785, 9.704, 15.692], [5.397, 0.102, 13.854], [4.402, 7.59, 19.832], [10.169, 8.556, 15.758], [8.692, 4.192, 16.239], [3.673, 9.782, 11.046], [9.131, 9.418, 14.471], [5.485, 8.791, 13.014], [9.877, 8.808, 17.648], [1.674, 7.87, 20.192], [7.233, 5.585, 18.16], [5.408, 8.171, 16.242]]}, "structure_after_r2SCAN": {"cell_angstrom": [10.5, 10.5, 29.0], "elements": "Si O Si O O Si Si O Si O O O O Si O Si O O O O Si O Si O O Si Si Si O O O O Si O O Si O O O Si O O O Si O Si O O O O O O O Si Si O O O O O O O Si Si Si O Si O O Si O O O Hf O O O Hf Hf O Hf O O O O O O O O O O Hf O O O Hf O O O Hf O O O O O Hf O O O Hf O Hf O Hf Hf O Hf O O O O O Hf Hf O Hf Hf O O O Hf O Hf Hf O O Hf O O O Hf O Hf Hf Ge O O O Ge Ge O Ge Ge O O O O O Nb O Nb O O O O O O O Ge", "tags": "0000110001101111111110100001111010101101010011010100110011100000000011001221112122121221222111111121221122212212212212111222111122122112212221111111111111111111111111111", "positions_angstrom": [[4.75, 7.036, 8.542], [2.42, 5.132, 5.796], [0.911, 1.338, 6.061], [9.968, 1.146, 5.292], [8.334, 0.976, 12.079], [7.285, 5.597, 9.236], [4.015, 5.354, 6.173], [6.361, 6.863, 8.752], [9.177, 10.267, 5.725], [10.308, 8.17, 9.809], [5.74, 0.878, 12.094], [8.077, 5.046, 7.894], [1.93, 3.868, 12.393], [3.363, 0.707, 10.327], [6.159, 4.598, 9.885], [0.284, 8.253, 11.373], [3.064, 4.476, 10.137], [8.125, 5.732, 13.372], [4.371, 0.831, 9.073], [2.254, 8.7, 9.105], [1.712, 4.683, 9.277], [4.184, 5.686, 7.782], [3.04, 8.406, 10.49], [8.884, 2.545, 8.006], [4.571, 6.675, 5.385], [6.017, 2.934, 6.148], [1.333, 4.062, 6.389], [6.998, 1.602, 11.412], [1.87, 7.848, 11.49], [6.039, 4.158, 15.442], [1.752, 0.627, 10.074], [9.097, 10.41, 7.365], [0.504, 3.54, 11.69], [2.568, 8.235, 5.404], [3.453, 2.031, 11.218], [8.727, 3.839, 7.033], [0.141, 9.82, 11.826], [6.881, 1.327, 9.788], [7.56, 3.459, 5.944], [9.012, 5.823, 12.02], [10.188, 4.301, 6.396], [7.001, 3.219, 11.811], [1.618, 2.688, 5.555], [0.97, 7.788, 8.757], [1.323, 6.218, 8.969], [0.36, 0.657, 10.889], [4.386, 8.223, 7.481], [0.274, 1.955, 11.841], [6.209, 0.022, 7.4], [9.708, 0.718, 9.773], [0.701, 8.116, 7.222], [10.209, 9.089, 5.204], [0.543, 3.935, 10.115], [3.244, 3.588, 11.492], [6.171, 10.5, 5.77], [0.667, 1.459, 7.66], [8.326, 5.849, 10.518], [4.586, 4.054, 12.2], [4.153, 7.312, 10.039], [5.818, 1.536, 5.309], [7.659, 10.104, 5.194], [1.819, 3.884, 7.911], [4.148, 8.184, 5.859], [5.887, 1.155, 8.51], [1.2, 8.951, 5.918], [4.926, 4.071, 5.756], [9.696, 1.158, 8.25], [5.078, 9.391, 5.269], [9.869, 4.475, 12.285], [5.978, 4.455, 11.498], [1.77, 10.483, 5.93], [5.759, 2.565, 7.719], [4.236, 1.687, 19.444], [4.546, 2.104, 23.198], [0.546, 9.107, 21.61], [4.604, 4.653, 18.154], [3.802, 1.836, 16.742], [5.987, 8.893, 19.438], [7.212, 7.354, 22.096], [9.155, 0.63, 16.48], [4.549, 5.602, 23.197], [3.403, 0.354, 23.62], [6.149, 7.371, 17.634], [5.845, 7.352, 23.568], [3.567, 6.676, 13.552], [0.548, 5.606, 21.61], [5.797, 9.106, 21.612], [6.046, 6.009, 12.052], [0.593, 3.854, 23.565], [8.322, 2.104, 21.807], [8.325, 5.604, 21.805], [0.491, 2.02, 19.493], [7.168, 7.213, 19.928], [1.195, 1.521, 17.548], [9.733, 0.304, 19.432], [5.836, 5.578, 19.337], [7.046, 0.946, 14.502], [1.798, 0.504, 19.94], [8.653, 3.854, 23.618], [3.141, 7.674, 18.353], [5.794, 2.105, 21.611], [3.405, 7.355, 23.619], [6.604, 3.74, 20.02], [2.003, 6.134, 17.927], [0.543, 2.103, 21.607], [9.798, 2.103, 23.195], [3.402, 3.854, 23.623], [3.734, 7.469, 16.278], [5.844, 3.853, 23.567], [9.801, 9.103, 23.198], [6.774, 0.446, 19.973], [9.797, 5.603, 23.195], [0.596, 0.355, 23.567], [7.627, 5.321, 15.191], [1.961, 3.854, 22.094], [3.075, 9.105, 21.808], [3.213, 0.628, 18.139], [5.797, 5.603, 21.61], [9.81, 5.346, 18.21], [9.859, 7.403, 19.661], [1.372, 3.822, 19.87], [8.655, 0.356, 23.622], [4.548, 9.104, 23.197], [7.211, 0.354, 22.097], [1.986, 9.289, 18.12], [0.436, 9.122, 19.411], [0.8, 5.762, 19.419], [7.664, 9.228, 18.3], [3.072, 2.105, 21.809], [3.075, 5.603, 21.808], [4.444, 3.68, 16.443], [5.845, 0.356, 23.569], [1.961, 0.353, 22.093], [8.465, 7.25, 18.136], [3.033, 4.755, 15.562], [8.323, 9.104, 21.814], [1.963, 7.354, 22.094], [4.497, 9.534, 18.3], [8.654, 7.351, 23.622], [0.595, 7.355, 23.566], [7.21, 3.854, 22.094], [8.696, 6.943, 16.067], [8.85, 0.627, 13.946], [8.143, 0.691, 18.159], [5.904, 2.098, 19.633], [3.907, 0.597, 14.181], [6.644, 2.028, 17.986], [0.962, 9.788, 15.713], [2.8, 6.39, 15.103], [0.376, 0.921, 16.084], [9.188, 2.664, 18.66], [8.705, 4.066, 17.718], [5.26, 7.012, 13.223], [9.908, 7.182, 12.19], [1.165, 7.041, 15.063], [6.032, 6.782, 14.864], [10.52, 1.657, 14.568], [5.765, 9.518, 15.633], [5.458, -0.02, 13.801], [4.594, 7.244, 19.674], [10.292, 8.272, 15.591], [8.817, 3.917, 16.014], [3.677, 9.773, 11.046], [9.232, 9.172, 14.358], [5.483, 8.678, 12.943], [10.048, 8.513, 17.489], [1.857, 7.52, 20.021], [7.39, 5.258, 17.944], [5.498, 7.94, 16.117]]}, "run_times": ["melt and quench of 2 cells with the learned potential PET-MAD, 64 runs (169 atoms): 3,325 to 6,371 s each on 4 vCPUs (AMD EPYC, Intel Xeon).", "r²SCAN relaxation, 128 runs (169 atoms): 109 to 1,990 s each on 16 vCPUs (AMD EPYC, Intel Xeon).", "HSE06 single point, 4 runs (169 atoms): 419 to 728 s each on 16 vCPUs (AMD EPYC, Intel Xeon)."]}